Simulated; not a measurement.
{"material": "amorphous Si₅₅Ge₄₅ oxide", "family": "silicate glasses and oxynitrides", "design": {"base": "Si", "second": "Ge", "second_percent": 45, "third": null, "third_percent": 0, "fourth": null, "fourth_percent": 0, "nitrogen": 0}, "nominal_atomic_percent": {"Ge": 15.0, "O": 66.67, "Si": 18.33}, "method": "One cell of this glass, which learned potentials quenched from the melt and DFT then relaxed. One cell's values scatter about the glass's. Springs kept the hot anions from pairing. So fast a quench leaves more disorder than a real glass has, and the composition may really crystallise or unmix. VASP then calculated the cells in r²SCAN+rVV10 at one k-point, without spin. A cell counts as relaxed if no force is over 0.15 eV/Å. A learned potential proposes how the ions follow a strain or a field, and directions in which it slides are pinned. That can leave one cell's modulus a fifth too high. The moduli are Voigt's averages, an upper bound. Neighbours are counted within 1.32 times the cation's usual distance to its three nearest anions, and their means are over the cations. The mean bond length averages each kind of bond's median. The formation energy is from the elements' crystals and molecules, whose runs had their own cutoff and k-meshes, with no correction. The electrons' responses are plain r²SCAN's. The spectrum is of independent electrons on a finer mesh, with the empty bands raised by HSE06's shift. Tauc's line is fitted where α is 30,000 to 200,000 per cm, and no gap is given where it ends well below the cells' lowest transitions. The index is at 633 nm, from ε∞ in a finite field, with that spectrum's dispersion.", "check_against_measurements": {"summary": "Against measurements on dense films and bulk glasses of oxides and oxynitrides, this method's mean error, and its root-mean-square error in a change, were: density 1% low and 5% (45 cases); Young's modulus 18% low and 21% (29 cases); index 1% high and 3% (34 cases); dielectric constant κ 3% low and 37% (76 cases); Tauc gap 13% low and 23% (31 cases, and 1 with no value). Over amorphous materials of all sorts, they were 1% high and 2% for 50 bond lengths, and 1% high and 13% for 53 coordination numbers. No formation energy or thermal conductivity was compared.", "properties": {"density": {"bar": "met", "least_change_taken_as_resolved": "12%"}, "Young's modulus": {"bar": "missed, with an error in a change of 21% (23% among films), against a bar of 11% and 64% for predicting no change", "least_change_taken_as_resolved": "26%"}, "refractive index": {"bar": "missed, with an error in a change of 4.1% among films, against a bar of 3.5% and 19% for predicting no change", "least_change_taken_as_resolved": "7%"}, "dielectric constant κ": {"bar": "missed, with an error in a change of 37% (45% among films), against a bar of 15% and 90% for predicting no change", "least_change_taken_as_resolved": "57%"}, "Tauc gap": {"bar": "missed, with an error in a change of 23%, against a bar of 9% and 39% for predicting no change", "least_change_taken_as_resolved": "26%"}, "mean bond length": {"bar": "missed, with an error in a change of 2.7% among films, against a bar of 2% and 22% for predicting no change", "least_change_taken_as_resolved": "4%"}, "mean coordination number": {"bar": "missed, with an error in a change of 13% (15% among films), against a bar of 10% and 69% for predicting no change", "least_change_taken_as_resolved": "17%"}}}, "atoms_in_the_cell": {"Ge": 15, "O": 68, "Si": 19}, "density_g_per_cm3": 2.886, "youngs_modulus_gpa": 54.166, "mean_coordination": 4.0, "mean_bond_length_angstrom": 1.678, "formation_energy_ev_per_atom": -2.407, "static_dielectric_constant": 4.366, "refractive_index": 1.53, "tauc_gap_ev": 6.124, "bulk_modulus_gpa": 32.036, "shear_modulus_gpa": 22.232, "electronic_dielectric_constant": 2.311, "hse06_gap_between_levels_at_gamma_ev": 5.983, "failures": [], "structure_from_the_learned_potential": {"cubic_cell_side_angstrom": 11.637, "positions_angstrom": {"Ge": [[2.608, 0.216, 4.335], [6.863, 8.068, 11.449], [3.076, 5.546, 3.753], [6.061, 5.821, 4.084], [4.867, 3.998, 11.227], [0.028, 1.505, 3.07], [2.407, 9.309, 9.493], [7.094, 5.541, 9.677], [7.769, 0.269, 8.27], [6.119, 9.723, 6.64], [10.29, 3.914, 4.474], [0.943, 1.747, 0.271], [2.675, 6.513, 10.791], [8.428, 10.872, 10.907], [10.451, 10.198, 7.171]], "O": [[3.93, 3.467, 6.541], [2.743, 10.113, 7.99], [4.595, 6.187, 3.182], [7.849, 0.564, 9.982], [1.393, 8.501, 6.407], [3.871, 0.198, 3.178], [0.416, 10.876, 6.944], [7.511, 6.484, 3.381], [10.443, 4.383, 6.154], [6.506, 4.51, 11.006], [2.636, 10.487, 5.383], [5.946, 6.331, 5.744], [6.574, 10.648, 8.046], [0.035, 7.18, 1.7], [0.504, 2.579, 1.751], [0.183, 4.222, 8.496], [5.037, 0.584, 0.872], [5.045, 8.417, 7.087], [11.484, 0.378, 0.267], [6.82, 8.233, 1.558], [11.337, 2.514, 4.416], [6.441, 6.595, 8.415], [1.37, 3.739, 6.187], [9.982, 10.478, 10.232], [0.607, 6.157, 6.801], [6.662, 1.635, 4.585], [8.146, 11.144, 4.75], [10.525, 8.869, 8.334], [0.793, 9.739, 9.96], [10.808, 9.693, 1.403], [10.336, 0.467, 2.661], [8.593, 8.868, 3.53], [3.417, 9.922, 10.766], [2.82, 7.685, 0.483], [9.31, 11.485, 7.535], [9.207, 7.485, 1.463], [7.98, 4.326, 8.735], [5.517, 3.843, 8.422], [6.193, 4.103, 3.898], [4.09, 5.487, 10.756], [5.611, 10.928, 5.453], [0.34, 7.181, 4.342], [1.36, 5.36, 10.655], [10.782, 5.118, 3.289], [8.836, 11.362, 0.863], [4.098, 5.9, 7.6], [10.694, 8.038, 10.987], [3.085, 3.842, 4.121], [0.917, 2.748, 10.484], [1.169, 0.235, 3.387], [6.287, 11.136, 2.907], [2.578, 1.172, 0.428], [4.322, 3.25, 1.124], [2.56, 7.56, 9.376], [5.156, 8.022, 11.166], [7.793, 6.791, 10.701], [7.161, 3.763, 6.243], [8.695, 3.337, 4.138], [4.508, 2.379, 10.518], [7.51, 8.896, 5.955], [10.052, 9.514, 5.62], [7.216, 1.813, 7.761], [2.702, 6.504, 5.183], [1.748, 5.652, 2.652], [2.772, 3.967, 8.865], [7.33, 9.568, 10.727], [2.644, 1.569, 5.392], [4.368, 9.73, 1.554]], "Si": [[3.961, 8.862, 0.243], [1.267, 7.097, 5.675], [8.021, 7.756, 2.523], [0.282, 6.262, 2.999], [1.327, 4.074, 9.639], [8.589, 9.597, 4.955], [4.036, 4.305, 7.901], [10.606, 8.133, 0.979], [6.652, 0.028, 4.403], [0.224, 4.602, 6.927], [6.993, 3.402, 7.806], [1.789, 10.03, 6.675], [10.413, 11.272, 1.276], [2.72, 3.154, 5.535], [7.196, 3.158, 4.739], [4.878, 11.179, 2.106], [10.913, 9.217, 9.885], [4.075, 1.777, 0.353], [5.39, 6.811, 7.191]]}}, "structure_relaxed_by_dft": {"cubic_cell_side_angstrom": 11.597, "positions_angstrom": {"Ge": [[2.637, 0.214, 4.315], [6.797, 8.057, 11.415], [3.075, 5.52, 3.733], [6.04, 5.815, 4.051], [4.856, 3.994, 11.212], [0.025, 1.452, 3.094], [2.39, 9.3, 9.468], [7.07, 5.542, 9.639], [7.797, 0.292, 8.228], [6.128, 9.682, 6.61], [10.248, 3.866, 4.475], [0.936, 1.723, 0.298], [2.642, 6.496, 10.775], [8.366, 10.852, 10.886], [10.465, 10.194, 7.113]], "O": [[3.911, 3.434, 6.542], [2.773, 10.078, 7.962], [4.579, 6.19, 3.136], [7.855, 0.607, 9.944], [1.394, 8.484, 6.37], [3.913, 0.26, 3.171], [0.47, 10.876, 6.888], [7.513, 6.476, 3.394], [10.382, 4.359, 6.149], [6.489, 4.538, 10.996], [2.697, 10.439, 5.353], [5.882, 6.316, 5.707], [6.637, 10.596, 8.008], [0.014, 7.104, 1.677], [0.49, 2.549, 1.785], [0.159, 4.195, 8.48], [5.049, 0.565, 0.844], [5.021, 8.405, 7.058], [11.427, 0.362, 0.283], [6.757, 8.189, 1.569], [11.279, 2.448, 4.45], [6.409, 6.581, 8.371], [1.355, 3.767, 6.141], [9.895, 10.385, 10.207], [0.586, 6.153, 6.799], [6.608, 1.635, 4.56], [8.135, 11.124, 4.751], [10.505, 8.848, 8.26], [0.773, 9.756, 9.902], [10.77, 9.62, 1.372], [10.305, 0.389, 2.704], [8.587, 8.867, 3.475], [3.374, 9.919, 10.765], [2.764, 7.669, 0.513], [9.35, 11.501, 7.498], [9.147, 7.459, 1.402], [7.968, 4.327, 8.703], [5.504, 3.847, 8.413], [6.159, 4.096, 3.85], [4.061, 5.47, 10.73], [5.601, 10.89, 5.434], [0.342, 7.13, 4.316], [1.329, 5.336, 10.647], [10.755, 5.05, 3.279], [8.793, 11.32, 0.885], [4.056, 5.884, 7.584], [10.704, 7.967, 10.905], [3.103, 3.815, 4.107], [0.909, 2.725, 10.476], [1.202, 0.196, 3.355], [6.298, 11.075, 2.891], [2.575, 1.156, 0.456], [4.32, 3.226, 1.148], [2.527, 7.545, 9.359], [5.089, 7.991, 11.133], [7.767, 6.825, 10.636], [7.112, 3.78, 6.208], [8.654, 3.303, 4.115], [4.487, 2.382, 10.482], [7.509, 8.853, 5.902], [10.061, 9.502, 5.563], [7.213, 1.823, 7.703], [2.697, 6.464, 5.173], [1.75, 5.599, 2.624], [2.747, 3.952, 8.856], [7.201, 9.6, 10.741], [2.587, 1.561, 5.381], [4.333, 9.698, 1.584]], "Si": [[3.91, 8.842, 0.271], [1.261, 7.069, 5.659], [7.997, 7.736, 2.5], [0.282, 6.203, 2.978], [1.301, 4.051, 9.627], [8.59, 9.573, 4.913], [4.01, 4.289, 7.893], [10.571, 8.066, 0.933], [6.639, 0.032, 4.386], [0.204, 4.595, 6.917], [6.974, 3.41, 7.773], [1.83, 10.001, 6.639], [10.37, 11.198, 1.29], [2.705, 3.146, 5.522], [7.151, 3.153, 4.711], [4.886, 11.144, 2.097], [10.871, 9.172, 9.821], [4.072, 1.762, 0.357], [5.343, 6.795, 7.16]]}}, "run_times": ["melt and quench on the learned potential PET-MAD-S 1.6 (with VASP's single points, to correct its pressure), 6 runs (99 to 102 atoms): 4,145 to 9,269 s each on 4 vCPUs (AMD EPYC, Intel Xeon).", "r²SCAN+rVV10 relaxation in VASP, 6 runs (99 to 102 atoms): 700 to 1,730 s each on 16 vCPUs (AMD EPYC, Intel Xeon).", "r²SCAN response to a field in VASP, 4 runs (99 to 102 atoms): 1,084 to 2,970 s each on 16 vCPUs (AMD EPYC, Intel Xeon).", "r²SCAN+rVV10 force constants in VASP, 4 runs (99 to 102 atoms): 1,017 to 1,683 s each on 16 vCPUs (AMD EPYC, Intel Xeon).", "r²SCAN+rVV10 elastic constants in VASP, 6 runs (99 to 102 atoms): 1,732 to 3,331 s each on 16 vCPUs (AMD EPYC, Intel Xeon).", "HSE06 levels in VASP, 4 runs (99 to 102 atoms): 198 to 269 s each on 16 vCPUs (AMD EPYC, Intel Xeon).", "r²SCAN optical spectrum in VASP, 4 runs (99 to 102 atoms): 533 to 1,313 s each on 16 vCPUs (AMD EPYC, Intel Xeon).", "r²SCAN response to a field in VASP (again, by damped steps, as the Born charges had missed their sum rule), 2 runs (99 atoms): 1,454 to 3,279 s each on 16 vCPUs (AMD EPYC, Intel Xeon)."]}